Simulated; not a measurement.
{"formula": "TiTaRh6", "space_group": "P4/mmm", "property": "Bader charges", "method": {"name": "r²SCAN, with Bader's analysis of the density", "program": "our DFT code", "known_error": "In our tests on over 100 crystals, our DFT code's and VASP's mean charges of an element differed by 0.01 e in the median, and by about 0.3 e at most, in perchlorates, where our DFT code's match a calculation with all the electrons."}, "notes": ["A Bader charge is not an oxidation state: in a salt it's usually smaller, and in an alloy it also counts how the atoms share the space.", "Our own script averages the atoms' charges, and gives any maximum of the density on a bond between two like atoms of a non-metal or metalloid to those atoms.", "Electrons between the atoms, as in an electride, count as an atom's unless the density has a maximum there.", "The values leave out spin–orbit coupling."], "structure": {"cell": {"a": 5.434, "c": 3.843}, "sites": [["Ti", "1a", 0, 0, 0], ["Ta", "1c", 0.5, 0.5, 0], ["Rh", "2f", 0, 0.5, 0], ["Rh", "4k", 0.249, 0.249, 0.5]], "relaxed_in": "r²SCAN", "starting_structure": "a calculated one from the Alexandria database"}, "values": {"mean_charges_e": {"Ti": 1.56, "Ta": 1.59, "Rh": -0.53}, "mean_basin_volumes_Å3": {"Ti": 9.0, "Ta": 12.0, "Rh": 15.4}}, "ground_state": {"method": "r²SCAN", "program": "our DFT code", "energy_above_hull_meV_per_atom": 0, "magnetic_order": "none"}, "run_times": {"this_property": ["Our DFT code, r²SCAN single point with Bader charges (8 atoms, 784 k-points): 24 s on 4 vCPUs (AMD EPYC)."]}}